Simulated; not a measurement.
{"formula": "RhPd2Ag", "space_group": "P4/mmm", "property": "band gap", "method": {"name": "HSE06, without phonons or spin–orbit coupling", "program": "dft", "known_error": "In our tests HSE06 closed several narrow gaps, of up to 0.3 eV, and an optical one of 0.75 eV. A zero can also be false where the real crystal has a lower symmetry."}, "notes": ["The remaining notes are on the crystal's structure and ground state.", "r²SCAN can give a metal moments that are too large, or that the real one lacks, and can choose the wrong order."], "caution": "The crystal's structure or ground state is in some doubt; see the notes after the results.", "values": {"band_gap_eV": 0.0}, "structure": {"cell": {"a": 2.777, "c": 7.927}, "sites": [["Rh", "1a", 0, 0, 0], ["Pd", "2h", 0.5, 0.5, 0.2382], ["Ag", "1b", 0, 0, 0.5]], "relaxed_in": "r²SCAN", "starting_structure": "a calculated one from the Alexandria database"}, "ground_state": {"method": "r²SCAN", "program": "dft", "energy_above_hull_meV_per_atom": 65, "band_gap_eV": 0.0, "magnetic_order": "ferromagnetic"}, "notes_on_the_results": {"notes": ["Neither spin has a gap at the Fermi level in HSE06.", "The remaining notes are on the crystal's structure and ground state.", "The ground state leaves out spin–orbit coupling, which is strong on Rh, and can change or remove the moments, and with them the order and any gap."]}, "run_times": {"this_property": ["HSE06 single point with band energies (4 atoms, 288 k-points, bands at 5 k-points, spin-polarised): 28 s on 16 vCPUs (Intel Xeon).", "HSE06 single point (4 atoms, 288 k-points, spin-polarised): 26 s on 16 vCPUs (Intel Xeon).", "Together these used 14 vCPU-minutes."]}}